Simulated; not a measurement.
{"formula": "Ca2Co2Ge2N", "space_group": "C2/m", "property": "altermagnetism and spin splitting", "method": {"name": "r²SCAN", "program": "dft", "known_error": "Its classing of a given order agreed with a second analysis for all 137 antiferromagnets in our tests, so it is as sure as the calculated order and structure."}, "notes": ["In the calculated order, spins are opposed in half of the Co–Co pairs at 2.93 Å and in all at 3.54 Å. The real crystal's pattern can be another.", "The remaining notes are on the crystal's structure and ground state.", "r²SCAN can give a metal moments that are too large, or that the real one lacks, and can choose the wrong order.", "r²SCAN puts the magnetic metals Cr, Fe and Co too low in energy beside many of their compounds, so this crystal's energy above the hull may be too high."], "caution": "The crystal's structure or ground state is in some doubt; see the notes after the results.", "structure": {"cell": {"a": 10.87, "b": 3.901, "c": 6.962, "beta": 129.24}, "sites": [["Ca", "4i", 0.4404, 0, 0.7139], ["Co", "4i", 0.19, 0, 0.0795], ["Ge", "4i", 0.1589, 0, 0.7084], ["N", "2a", 0, 0, 0]], "relaxed_in": "r²SCAN", "starting_structure": "a calculated one from the Alexandria database"}, "values": {"is_altermagnet": false, "largest_spin_moment_within_a_sphere_μB": 1.1}, "ground_state": {"method": "r²SCAN", "program": "dft", "energy_above_hull_meV_per_atom": 18, "magnetic_order": "antiferromagnetic"}, "notes_on_the_results": {"notes": ["It isn't an altermagnet, since a translation takes one spin's atoms to the other's, which makes the two spins' bands the same at every k-point. None of the orders that were searched is one.", "The remaining notes are on the crystal's structure and ground state.", "In its magnetic order, a distortion shifts atoms by up to 0.02 Å, which is averaged out in the structure that is given."]}}